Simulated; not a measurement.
{"formula": "SrBr2·6H2O", "space_group": "P321", "property": "Raman spectrum", "method": {"name": "harmonic modes at Γ, from force constants by displacements in r²SCAN+rVV10, and Born charges and Raman tensors by perturbation theory in r²SCAN, with Placzek's formula for a powder's areas at 532 nm and 300 K, off resonance", "program": "The DFT code, with our own scripts for the modes, their symmetries and their areas", "known_error": "In our tests on 40 insulators, half of 110 measured Raman lines were met within 1.4%, and nine in ten within 7%; the line of largest area was the one that is measured strongest in 8 of 10 crystals (whose spectra we took from memory), and no efficiency was set against a measured one."}, "notes": ["Strongest means of largest area. Widths aren't calculated, and a narrow line may stand taller.", "Only a few kinds of bond are examined in naming a mode's motion, so it may also stretch others.", "Stability away from Γ wasn't calculated.", "The remaining notes are on the crystal's structure and ground state.", "The gap in r²SCAN+rVV10 is typically 20 to 30% too narrow, by our tests."], "values": {"lines_allowed_by_symmetry": 29, "strongest_line_cm-1": 3572, "strongest_line_percent_of_area": 31, "strongest_line_efficiency_1e-9_per_cm_per_sr": 140, "total_efficiency_1e-9_per_cm_per_sr": 440, "lines": [{"frequency_cm-1": 61, "symmetry": "A1", "area_percent_of_strongest": 7, "kinetic_energy_and_motion": "Br 100%"}, {"frequency_cm-1": 75, "symmetry": "E", "area_percent_of_strongest": 2, "kinetic_energy_and_motion": "Br 80%"}, {"frequency_cm-1": 96, "symmetry": "E", "area_percent_of_strongest": 7, "kinetic_energy_and_motion": "Br 44%, Sr 41%"}, {"frequency_cm-1": 114, "symmetry": "E", "area_percent_of_strongest": 1, "kinetic_energy_and_motion": "O 82%; shifts H₂O groups"}, {"frequency_cm-1": 172, "symmetry": "E", "area_percent_of_strongest": 2, "kinetic_energy_and_motion": "O 87%; shifts H₂O groups"}, {"frequency_cm-1": 185, "symmetry": "E", "area_percent_of_strongest": 12, "kinetic_energy_and_motion": "O 80%; shifts H₂O groups"}, {"frequency_cm-1": 212, "symmetry": "E", "area_percent_of_strongest": 2, "kinetic_energy_and_motion": "O 75%, H 16%; shifts H₂O groups"}, {"frequency_cm-1": 236, "symmetry": "E", "area_percent_of_strongest": 3, "kinetic_energy_and_motion": "O 80%; shifts H₂O groups"}, {"frequency_cm-1": 247, "symmetry": "A1", "area_percent_of_strongest": 3, "kinetic_energy_and_motion": "O 89%; shifts H₂O groups"}, {"frequency_cm-1": 270, "symmetry": "A1", "area_percent_of_strongest": "<1", "kinetic_energy_and_motion": "O 89%; shifts H₂O groups"}, {"frequency_cm-1": 284, "symmetry": "E", "area_percent_of_strongest": 4, "kinetic_energy_and_motion": "O 73%, Sr 16%; shifts H₂O groups"}, {"frequency_cm-1": 388, "symmetry": "E", "area_percent_of_strongest": 2, "kinetic_energy_and_motion": "H 96%; turns H₂O groups"}, {"frequency_cm-1": 400, "symmetry": "E", "area_percent_of_strongest": 3, "kinetic_energy_and_motion": "H 95%; turns H₂O groups"}, {"frequency_cm-1": 420, "symmetry": "A1", "area_percent_of_strongest": 14, "kinetic_energy_and_motion": "H 100%; turns H₂O groups"}, {"frequency_cm-1": 508, "symmetry": "E", "area_percent_of_strongest": 16, "kinetic_energy_and_motion": "H 90%; turns H₂O groups"}, {"frequency_cm-1": 525, "symmetry": "E", "area_percent_of_strongest": 2, "kinetic_energy_and_motion": "H 92%; turns H₂O groups"}, {"frequency_cm-1": 648, "symmetry": "E", "area_percent_of_strongest": 3, "kinetic_energy_and_motion": "H 99%; turns H₂O groups"}, {"frequency_cm-1": 648, "symmetry": "A1", "area_percent_of_strongest": 12, "kinetic_energy_and_motion": "H 100%; turns H₂O groups"}, {"frequency_cm-1": 675, "symmetry": "E", "area_percent_of_strongest": 7, "kinetic_energy_and_motion": "H 94%; turns H₂O groups"}, {"frequency_cm-1": 1613, "symmetry": "A1", "area_percent_of_strongest": 2, "kinetic_energy_and_motion": "H 93%; bends H₂O groups"}, {"frequency_cm-1": 1615, "symmetry": "E", "area_percent_of_strongest": 2, "kinetic_energy_and_motion": "H 93%; bends H₂O groups"}, {"frequency_cm-1": 1641, "symmetry": "A1", "area_percent_of_strongest": "<1", "kinetic_energy_and_motion": "H 93%; bends H₂O groups"}, {"frequency_cm-1": 1643, "symmetry": "E", "area_percent_of_strongest": 5, "kinetic_energy_and_motion": "H 93%; bends H₂O groups"}, {"frequency_cm-1": 3497, "symmetry": "E", "area_percent_of_strongest": "<1", "kinetic_energy_and_motion": "H 96%; stretches O–H symmetrically"}, {"frequency_cm-1": 3507, "symmetry": "A1", "area_percent_of_strongest": 11, "kinetic_energy_and_motion": "H 96%; stretches O–H symmetrically"}, {"frequency_cm-1": 3524, "symmetry": "E", "area_percent_of_strongest": 35, "kinetic_energy_and_motion": "H 93%; stretches O–H antisymmetrically"}, {"frequency_cm-1": 3543, "symmetry": "E", "area_percent_of_strongest": 38, "kinetic_energy_and_motion": "H 96%; stretches O–H symmetrically"}, {"frequency_cm-1": 3572, "symmetry": "A1", "area_percent_of_strongest": 100, "kinetic_energy_and_motion": "H 96%; stretches O–H symmetrically"}, {"frequency_cm-1": 3589, "symmetry": "E", "area_percent_of_strongest": 21, "kinetic_energy_and_motion": "H 92%; stretches O–H antisymmetrically"}], "optical_modes_by_where_symmetry_allows_them": {"Raman": "9A1", "infrared": "11A2", "Raman and infrared": "20E"}, "mean_electronic_permittivity": 2.5}, "structure": {"cell": {"a": 8.149, "c": 4.067}, "sites": [["Sr", "1a", 0, 0, 0], ["O", "3e", 0.3135, 0, 0], ["O", "3f", 0.786, 0, 0.5], ["H", "6g", 0.0954, 0.4331, 0.9044], ["H", "6g", 0.1088, 0.767, 0.4789], ["Br", "2d", "1/3", "2/3", 0.5593]], "relaxed_in": "r²SCAN+rVV10", "starting_structure": "a measured one from the Crystallography Open Database"}, "ground_state": {"method": "r²SCAN+rVV10", "program": "dft", "energy_above_hull_meV_per_atom": 0, "magnetic_order": "none"}, "notes_on_the_results": {"notes": ["In the vibration at 3572 cm⁻¹, with the largest move of an atom taken as 0.1 Å, the first-order changes of length include +0.07 to +0.10 Å for O–H (0.97 to 0.98 Å long).", "For the three strongest lines, the sites with at least 15% of the kinetic energy are: H1 (66%) and H2 (30%) in the A1 line at 3572 cm⁻¹; H1 (89%) in the E line at 3543 cm⁻¹; H2 (88%) in the E line at 3524 cm⁻¹. An element's sites are numbered in the structure's order.", "Polar modes are given at their transverse frequencies, with only the Raman area that is scattered within about 15 cm⁻¹ of those. Their longitudinal and oblique waves scatter at other frequencies, up to 3666 cm⁻¹, and are left out of the lines, the total and the shares."]}, "run_times": {"this_property": ["r²SCAN+rVV10 finite-difference Γ-point phonons with their ground state (21 atoms, 45 k-points): 39 s on 16 vCPUs (AMD EPYC).", "r²SCAN DFPT permittivity and Born charges with their ground state (21 atoms, 45 k-points, further k-points of its own for the field's response): 10 s on 16 vCPUs (AMD EPYC).", "r²SCAN DFPT Raman tensors and χ⁽²⁾ with their ground state (21 atoms, 16 k-points, 112-point k-mesh for the density and further k-points of its own for the field's response): 23 s on 16 vCPUs (AMD EPYC).", "Together these used 19 vCPU-minutes."]}}